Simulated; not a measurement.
{"formula": "C8H18N12", "space_group": "P-1", "property": "electric field gradients and quadrupole couplings", "method": {"name": "r²SCAN+rVV10", "program": "dft", "known_error": "In our tests on 74 crystals, 83 quadrupole couplings of various elements lay typically 10% from the measured ones, and within 25% four times in five, though small ones can be far off."}, "notes": ["The gradients are for atoms at rest. Vzz is the tensor's principal value of largest size. A coupling is the size of eQVzz/h, for the isotope's tabulated quadrupole moment Q (Stone, IAEA, INDC(NDS)-0833, 2021). A site's number counts its element's sites in the structure's order.", "Our tests had no ²H, and no ¹⁴N in a molecule. Where water or a CH₃, NH₃ or NH₄ group turns, a measured coupling is an average, and can be far smaller.", "The remaining notes are on the crystal's structure and ground state.", "In a crystal of molecules, the gap in r²SCAN+rVV10 was typically 35 to 45% narrower than by G₀W₀ in our tests."], "caution": "Some of these results are doubtful; see the notes after them.", "values": {"sites": {"C1": {"Vzz_1e21_V_per_m2": 3.34, "asymmetry": 0.29}, "C2": {"Vzz_1e21_V_per_m2": 1.53, "asymmetry": 0.16}, "C3": {"Vzz_1e21_V_per_m2": 2.65, "asymmetry": 0.76}, "C4": {"Vzz_1e21_V_per_m2": 3.27, "asymmetry": 0.23}, "C5": {"Vzz_1e21_V_per_m2": 3.62, "asymmetry": 0.39}, "C6": {"Vzz_1e21_V_per_m2": 2.46, "asymmetry": 0.76}, "C7": {"Vzz_1e21_V_per_m2": 2.4, "asymmetry": 0.61}, "C8": {"Vzz_1e21_V_per_m2": -1.61, "asymmetry": 0.92}, "H1": {"Vzz_1e21_V_per_m2": 2.74, "asymmetry": 0.06, "isotope": "2H", "quadrupole_coupling_size_MHz": 0.19, "highest_NQR_line_MHz": 0.145}, "H2": {"Vzz_1e21_V_per_m2": 3.31, "asymmetry": 0.18, "isotope": "2H", "quadrupole_coupling_size_MHz": 0.229, "highest_NQR_line_MHz": 0.182}, "H3": {"Vzz_1e21_V_per_m2": 2.67, "asymmetry": 0.06, "isotope": "2H", "quadrupole_coupling_size_MHz": 0.184, "highest_NQR_line_MHz": 0.141}, "H4": {"Vzz_1e21_V_per_m2": 1.0, "asymmetry": 0.1, "isotope": "2H", "quadrupole_coupling_size_MHz": 0.069, "highest_NQR_line_MHz": 0.054}, "H5": {"Vzz_1e21_V_per_m2": 2.59, "asymmetry": 0.05, "isotope": "2H", "quadrupole_coupling_size_MHz": 0.179, "highest_NQR_line_MHz": 0.136}, "H6": {"Vzz_1e21_V_per_m2": 3.11, "asymmetry": 0.2, "isotope": "2H", "quadrupole_coupling_size_MHz": 0.215, "highest_NQR_line_MHz": 0.172}, "H7": {"Vzz_1e21_V_per_m2": 2.73, "asymmetry": 0.05, "isotope": "2H", "quadrupole_coupling_size_MHz": 0.189, "highest_NQR_line_MHz": 0.144}, "H8": {"Vzz_1e21_V_per_m2": 2.71, "asymmetry": 0.06, "isotope": "2H", "quadrupole_coupling_size_MHz": 0.187, "highest_NQR_line_MHz": 0.143}, "H9": {"Vzz_1e21_V_per_m2": 2.63, "asymmetry": 0.08, "isotope": "2H", "quadrupole_coupling_size_MHz": 0.182, "highest_NQR_line_MHz": 0.14}, "H10": {"Vzz_1e21_V_per_m2": 2.63, "asymmetry": 0.04, "isotope": "2H", "quadrupole_coupling_size_MHz": 0.181, "highest_NQR_line_MHz": 0.138}, "H11": {"Vzz_1e21_V_per_m2": 2.62, "asymmetry": 0.07, "isotope": "2H", "quadrupole_coupling_size_MHz": 0.181, "highest_NQR_line_MHz": 0.139}, "H12": {"Vzz_1e21_V_per_m2": 2.75, "asymmetry": 0.07, "isotope": "2H", "quadrupole_coupling_size_MHz": 0.19, "highest_NQR_line_MHz": 0.146}, "H13": {"Vzz_1e21_V_per_m2": 2.69, "asymmetry": 0.05, "isotope": "2H", "quadrupole_coupling_size_MHz": 0.186, "highest_NQR_line_MHz": 0.142}, "H14": {"Vzz_1e21_V_per_m2": 2.81, "asymmetry": 0.22, "isotope": "2H", "quadrupole_coupling_size_MHz": 0.194, "highest_NQR_line_MHz": 0.156}, "H15": {"Vzz_1e21_V_per_m2": 2.77, "asymmetry": 0.23, "isotope": "2H", "quadrupole_coupling_size_MHz": 0.191, "highest_NQR_line_MHz": 0.154}, "H16": {"Vzz_1e21_V_per_m2": 2.62, "asymmetry": 0.05, "isotope": "2H", "quadrupole_coupling_size_MHz": 0.181, "highest_NQR_line_MHz": 0.138}, "H17": {"Vzz_1e21_V_per_m2": 1.75, "asymmetry": 0.24, "isotope": "2H", "quadrupole_coupling_size_MHz": 0.121, "highest_NQR_line_MHz": 0.098}, "H18": {"Vzz_1e21_V_per_m2": 2.65, "asymmetry": 0.06, "isotope": "2H", "quadrupole_coupling_size_MHz": 0.183, "highest_NQR_line_MHz": 0.14}, "N1": {"Vzz_1e21_V_per_m2": 6.58, "asymmetry": 0.61, "Vzz_axis": "at 49° to its shortest bond (to C)", "isotope": "14N", "quadrupole_coupling_size_MHz": 3.25, "highest_NQR_line_MHz": 2.93}, "N2": {"Vzz_1e21_V_per_m2": -8.55, "asymmetry": 0.38, "Vzz_axis": "at 76° to the line to its nearest atom, an H", "isotope": "14N", "quadrupole_coupling_size_MHz": 4.22, "highest_NQR_line_MHz": 3.57}, "N3": {"Vzz_1e21_V_per_m2": -8.5, "asymmetry": 0.6, "Vzz_axis": "at 51° to its shortest bond (to N)", "isotope": "14N", "quadrupole_coupling_size_MHz": 4.2, "highest_NQR_line_MHz": 3.78}, "N4": {"Vzz_1e21_V_per_m2": -4.38, "asymmetry": 0.06, "Vzz_axis": "towards a neighbouring H", "isotope": "14N", "quadrupole_coupling_size_MHz": 2.16, "highest_NQR_line_MHz": 1.66}, "N5": {"Vzz_1e21_V_per_m2": -8.97, "asymmetry": 0.47, "Vzz_axis": "at 53° to its shortest bond (to N)", "isotope": "14N", "quadrupole_coupling_size_MHz": 4.43, "highest_NQR_line_MHz": 3.85}, "N6": {"Vzz_1e21_V_per_m2": 6.83, "asymmetry": 0.84, "Vzz_axis": "at 50° to its shortest bond (to C)", "isotope": "14N", "quadrupole_coupling_size_MHz": 3.37, "highest_NQR_line_MHz": 3.24}, "N7": {"Vzz_1e21_V_per_m2": 7.29, "asymmetry": 0.82, "Vzz_axis": "at 48° to its shortest bond (to C)", "isotope": "14N", "quadrupole_coupling_size_MHz": 3.6, "highest_NQR_line_MHz": 3.44}, "N8": {"Vzz_1e21_V_per_m2": -7.91, "asymmetry": 0.73, "Vzz_axis": "at 52° to its shortest bond (to N)", "isotope": "14N", "quadrupole_coupling_size_MHz": 3.91, "highest_NQR_line_MHz": 3.64}, "N9": {"Vzz_1e21_V_per_m2": -9.58, "asymmetry": 0.03, "Vzz_axis": "at 70° to its shortest bond (to C)", "isotope": "14N", "quadrupole_coupling_size_MHz": 4.74, "highest_NQR_line_MHz": 3.59}, "N10": {"Vzz_1e21_V_per_m2": -8.66, "asymmetry": 0.76, "Vzz_axis": "at 46° to its shortest bond (to N)", "isotope": "14N", "quadrupole_coupling_size_MHz": 4.28, "highest_NQR_line_MHz": 4.03}, "N11": {"Vzz_1e21_V_per_m2": 5.95, "asymmetry": 0.94, "Vzz_axis": "at 83° to the line to its nearest atom, an H", "isotope": "14N", "quadrupole_coupling_size_MHz": 2.94, "highest_NQR_line_MHz": 2.9}, "N12": {"Vzz_1e21_V_per_m2": -8.0, "asymmetry": 0.51, "Vzz_axis": "at 81° to the line to its nearest atom, an H", "isotope": "14N", "quadrupole_coupling_size_MHz": 3.95, "highest_NQR_line_MHz": 3.47}}}, "structure": {"cell": {"a": 8.683, "b": 8.87, "c": 9.462, "alpha": 67.64, "beta": 85.19, "gamma": 71.12}, "sites": [["C", "2i", 0.0472, 0.3452, 0.2289], ["C", "2i", 0.1324, 0.0515, 0.7818], ["C", "2i", 0.1455, 0.4415, 0.2689], ["C", "2i", 0.2649, 0.2355, 0.0782], ["C", "2i", 0.2708, 0.0841, 0.3539], ["C", "2i", 0.3409, 0.3641, 0.0933], ["C", "2i", 0.3801, 0.1877, 0.3616], ["C", "2i", 0.4047, 0.3874, 0.6975], ["H", "2i", 0.0232, 0.5804, 0.8795], ["H", "2i", 0.0353, 0.7606, 0.3823], ["H", "2i", 0.0349, 0.6962, 0.6822], ["H", "2i", 0.0883, 0.1171, 0.1955], ["H", "2i", 0.1079, 0.5771, 0.1943], ["H", "2i", 0.1373, 0.2847, 0.6366], ["H", "2i", 0.1312, 0.431, 0.3873], ["H", "2i", 0.1869, 0.2871, 0.9752], ["H", "2i", 0.1919, 0.0643, 0.4506], ["H", "2i", 0.2825, 0.4951, 0.0135], ["H", "2i", 0.3398, 0.9605, 0.3472], ["H", "2i", 0.3566, 0.117, 0.0804], ["H", "2i", 0.3801, 0.1925, 0.4752], ["H", "2i", 0.4138, 0.1426, 0.8214], ["H", "2i", 0.43, 0.7932, 0.1319], ["H", "2i", 0.4707, 0.3265, 0.072], ["H", "2i", 0.4464, 0.4562, 0.289], ["H", "2i", 0.5056, 0.1313, 0.3355], ["N", "2i", 0.0528, 0.9362, 0.8419], ["N", "2i", 0.0849, 0.1927, 0.6504], ["N", "2i", 0.1443, 0.8136, 0.9658], ["N", "2i", 0.1636, 0.1879, 0.2126], ["N", "2i", 0.2429, 0.6086, 0.5272], ["N", "2i", 0.27, 0.0035, 0.8644], ["N", "2i", 0.2701, 0.4391, 0.6096], ["N", "2i", 0.2718, 0.8538, 0.979], ["N", "2i", 0.3202, 0.3659, 0.249], ["N", "2i", 0.3502, 0.6622, 0.5609], ["N", "2i", 0.4539, 0.5252, 0.6687], ["N", "2i", 0.4796, 0.2269, 0.7932]], "relaxed_in": "r²SCAN+rVV10", "starting_structure": "a measured one from the Crystallography Open Database"}, "ground_state": {"method": "r²SCAN+rVV10", "program": "dft", "energy_above_hull_meV_per_atom": 212, "magnetic_order": "none"}, "notes_on_the_results": {"notes": ["By Löwdin's projections, N10's p orbital along the axis of Vzz holds 1.47 electrons, and the two across it 1.07 each on average; N5's p orbital along the axis of Vzz holds 1.48 electrons, and the two across it 1.07 each on average; N9's p orbital along the axis of Vzz holds 1.61 electrons, and the two across it 1.14 each on average. These counts move charge from anions to cations, so they compare only between sites with like neighbours, and to about 0.03 electron. In our tests such counts followed large changes of a gradient, but not always those of about 10%.", "Where the asymmetry is near 1, Vzz's sign and axis say little.", "The remaining notes are on the crystal's structure and ground state.", "Its volume ends 5% smaller than in the measured structure from which it began. The calculation leaves out thermal and zero-point expansion."]}, "run_times": {"this_property": ["r²SCAN+rVV10 single point with electric field gradients (76 atoms, 72 k-points): 35 s on 16 vCPUs (Intel Xeon).", "r²SCAN+rVV10 single point (76 atoms, 72 k-points): 33 s on 16 vCPUs (AMD EPYC).", "Together these used 18 vCPU-minutes."]}}